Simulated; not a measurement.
{"formula": "Ca5Al2Si2N8", "space_group": "Pbcn", "property": "infrared spectrum", "method": {"name": "r²SCAN, from the harmonic vibrations at Γ and the Born charges", "program": "dft", "known_error": "In our tests of r²SCAN on 200 measured infrared and Raman lines of 41 crystals, half of the frequencies were within 1.6% and nine in ten within 7%, soft ones worst, but no intensity was compared with a measurement."}, "notes": ["By symmetry, the optical modes are 25Ag + 26B1g + 25B2g + 26B3g, seen in Raman spectra alone; 25B1u + 24B2u + 25B3u, seen in infrared spectra alone; and 25Au, seen in neither.", "Only a few kinds of bond are examined in naming a mode's motion, so it may also stretch others.", "The lines are at their harmonic, transverse frequencies. Stability away from Γ wasn't calculated. Intensities are areas, averaged over directions and for a mole of the formula as it's written. A relative one has the largest as 100, and is null where symmetry forbids the line. Brackets give the direction of the field that is absorbed. Only the main shares of the kinetic energy are given.", "The remaining notes are on the crystal's structure and ground state.", "The gap in r²SCAN is typically 20 to 30% too narrow, by our tests."], "caution": "Some of these results are doubtful; see the notes after them.", "structure": {"cell": {"a": 9.225, "b": 6.141, "c": 15.448}, "sites": [["Ca", "4c", 0, 0.1384, 0.25], ["Ca", "8d", 0.141, 0.1259, 0.5748], ["Ca", "8d", 0.1976, 0.1698, 0.8964], ["Al", "8d", 0.1451, 0.411, 0.737], ["Si", "8d", 0.0065, 0.4064, 0.4294], ["N", "8d", 0.0188, 0.4275, 0.8385], ["N", "8d", 0.0466, 0.1409, 0.4097], ["N", "8d", 0.1409, 0.4858, 0.0052], ["N", "8d", 0.2242, 0.1362, 0.7328]], "relaxed_in": "r²SCAN", "starting_structure": "a calculated one from the Materials Project"}, "values": {"infrared_active_lines": 74, "strongest_line_cm-1": 850, "its_intensity_km_per_mol": 1852, "total_intensity_km_per_mol": 18229, "highest_polar_longitudinal_frequency_cm-1": 992, "lines": [{"frequency_cm-1": 91, "symmetry": "B1g", "relative_intensity": null, "raman_active": true, "kinetic_energy": "Ca 44%, Al 27%, N 26%"}, {"frequency_cm-1": 96, "symmetry": "B1u (∥ c)", "relative_intensity": 1, "raman_active": false, "kinetic_energy": "Ca 58%, N 25%, Si 16%"}, {"frequency_cm-1": 97, "symmetry": "Au", "relative_intensity": null, "raman_active": false, "kinetic_energy": "Ca 67%, N 17%, Si 15%"}, {"frequency_cm-1": 105, "symmetry": "B3g", "relative_intensity": null, "raman_active": true, "kinetic_energy": "Ca 94%"}, {"frequency_cm-1": 107, "symmetry": "B3u (∥ a)", "relative_intensity": 8, "raman_active": false, "kinetic_energy": "Ca 89%"}, {"frequency_cm-1": 110, "symmetry": "Ag", "relative_intensity": null, "raman_active": true, "kinetic_energy": "Ca 61%, Al 20%, N 17%"}, {"frequency_cm-1": 115, "symmetry": "B1g", "relative_intensity": null, "raman_active": true, "kinetic_energy": "Ca 77%, N 17%"}, {"frequency_cm-1": 117, "symmetry": "B1u (∥ c)", "relative_intensity": 0, "raman_active": false, "kinetic_energy": "Ca 85%"}, {"frequency_cm-1": 119, "symmetry": "Ag", "relative_intensity": null, "raman_active": true, "kinetic_energy": "Ca 75%"}, {"frequency_cm-1": 133, "symmetry": "B2g", "relative_intensity": null, "raman_active": true, "kinetic_energy": "Ca 95%"}, {"frequency_cm-1": 136, "symmetry": "B3g", "relative_intensity": null, "raman_active": true, "kinetic_energy": "Ca 49%, N 35%, Al 16%"}, {"frequency_cm-1": 137, "symmetry": "Au", "relative_intensity": null, "raman_active": false, "kinetic_energy": "Ca 92%"}, {"frequency_cm-1": 139, "symmetry": "B3u (∥ a)", "relative_intensity": 0, "raman_active": false, "kinetic_energy": "Ca 46%, N 38%"}, {"frequency_cm-1": 139, "symmetry": "B1g", "relative_intensity": null, "raman_active": true, "kinetic_energy": "Ca 77%, N 16%"}, {"frequency_cm-1": 140, "symmetry": "B2g", "relative_intensity": null, "raman_active": true, "kinetic_energy": "Ca 92%"}, {"frequency_cm-1": 143, "symmetry": "B2u (∥ b)", "relative_intensity": 18, "raman_active": false, "kinetic_energy": "Ca 86%"}, {"frequency_cm-1": 148, "symmetry": "B2u (∥ b)", "relative_intensity": 0, "raman_active": false, "kinetic_energy": "Ca 74%"}, {"frequency_cm-1": 151, "symmetry": "B1u (∥ c)", "relative_intensity": 1, "raman_active": false, "kinetic_energy": "Ca 58%, N 28%"}, {"frequency_cm-1": 152, "symmetry": "Ag", "relative_intensity": null, "raman_active": true, "kinetic_energy": "Ca 69%, N 23%"}, {"frequency_cm-1": 153, "symmetry": "B3u (∥ a)", "relative_intensity": 0, "raman_active": false, "kinetic_energy": "Ca 72%"}, {"frequency_cm-1": 157, "symmetry": "B3g", "relative_intensity": null, "raman_active": true, "kinetic_energy": "Ca 81%, N 15%"}, {"frequency_cm-1": 164, "symmetry": "B1g", "relative_intensity": null, "raman_active": true, "kinetic_energy": "Ca 69%, N 21%"}, {"frequency_cm-1": 165, "symmetry": "Ag", "relative_intensity": null, "raman_active": true, "kinetic_energy": "Ca 80%"}, {"frequency_cm-1": 165, "symmetry": "B3u (∥ a)", "relative_intensity": 24, "raman_active": false, "kinetic_energy": "Ca 45%, N 31%, Al 19%"}, {"frequency_cm-1": 167, "symmetry": "Au", "relative_intensity": null, "raman_active": false, "kinetic_energy": "Ca 77%"}, {"frequency_cm-1": 170, "symmetry": "B2u (∥ b)", "relative_intensity": 0, "raman_active": false, "kinetic_energy": "Ca 55%, N 35%"}, {"frequency_cm-1": 173, "symmetry": "Au", "relative_intensity": null, "raman_active": false, "kinetic_energy": "Ca 91%"}, {"frequency_cm-1": 174, "symmetry": "B2u (∥ b)", "relative_intensity": 0, "raman_active": false, "kinetic_energy": "Ca 84%"}, {"frequency_cm-1": 175, "symmetry": "B1u (∥ c)", "relative_intensity": 0, "raman_active": false, "kinetic_energy": "Ca 66%, N 20%"}, {"frequency_cm-1": 181, "symmetry": "B3g", "relative_intensity": null, "raman_active": true, "kinetic_energy": "Ca 66%, N 20%"}, {"frequency_cm-1": 183, "symmetry": "B1u (∥ c)", "relative_intensity": 15, "raman_active": false, "kinetic_energy": "Ca 59%, N 30%"}, {"frequency_cm-1": 186, "symmetry": "B3g", "relative_intensity": null, "raman_active": true, "kinetic_energy": "Ca 80%"}, {"frequency_cm-1": 186, "symmetry": "B3u (∥ a)", "relative_intensity": 0, "raman_active": false, "kinetic_energy": "Ca 57%, N 26%, Si 17%"}, {"frequency_cm-1": 188, "symmetry": "Ag", "relative_intensity": null, "raman_active": true, "kinetic_energy": "Ca 63%, N 33%"}, {"frequency_cm-1": 189, "symmetry": "Au", "relative_intensity": null, "raman_active": false, "kinetic_energy": "Ca 63%, N 20%, Si 17%"}, {"frequency_cm-1": 191, "symmetry": "B3g", "relative_intensity": null, "raman_active": true, "kinetic_energy": "Ca 74%"}, {"frequency_cm-1": 191, "symmetry": "B2g", "relative_intensity": null, "raman_active": true, "kinetic_energy": "Ca 90%"}, {"frequency_cm-1": 191, "symmetry": "B3u (∥ a)", "relative_intensity": 0, "raman_active": false, "kinetic_energy": "Ca 62%, N 18%"}, {"frequency_cm-1": 192, "symmetry": "B2u (∥ b)", "relative_intensity": 7, "raman_active": false, "kinetic_energy": "Ca 43%, N 37%"}, {"frequency_cm-1": 197, "symmetry": "Ag", "relative_intensity": null, "raman_active": true, "kinetic_energy": "Ca 89%"}, {"frequency_cm-1": 200, "symmetry": "B1u (∥ c)", "relative_intensity": 0, "raman_active": false, "kinetic_energy": "Ca 68%, N 23%"}, {"frequency_cm-1": 201, "symmetry": "B2g", "relative_intensity": null, "raman_active": true, "kinetic_energy": "Ca 92%"}, {"frequency_cm-1": 201, "symmetry": "B2u (∥ b)", "relative_intensity": 0, "raman_active": false, "kinetic_energy": "Ca 51%, N 34%"}, {"frequency_cm-1": 205, "symmetry": "B1g", "relative_intensity": null, "raman_active": true, "kinetic_energy": "Ca 80%"}, {"frequency_cm-1": 212, "symmetry": "B3g", "relative_intensity": null, "raman_active": true, "kinetic_energy": "Ca 74%, N 19%"}, {"frequency_cm-1": 215, "symmetry": "Au", "relative_intensity": null, "raman_active": false, "kinetic_energy": "N 44%, Ca 30%, Si 23%"}, {"frequency_cm-1": 216, "symmetry": "B1g", "relative_intensity": null, "raman_active": true, "kinetic_energy": "Ca 93%"}, {"frequency_cm-1": 221, "symmetry": "B1u (∥ c)", "relative_intensity": 51, "raman_active": false, "kinetic_energy": "Ca 63%, N 22%"}, {"frequency_cm-1": 222, "symmetry": "B1g", "relative_intensity": null, "raman_active": true, "kinetic_energy": "Ca 86%"}, {"frequency_cm-1": 223, "symmetry": "B3u (∥ a)", "relative_intensity": 0, "raman_active": false, "kinetic_energy": "Ca 59%, N 21%, Si 15%"}, {"frequency_cm-1": 225, "symmetry": "B2g", "relative_intensity": null, "raman_active": true, "kinetic_energy": "Ca 82%"}, {"frequency_cm-1": 227, "symmetry": "B3g", "relative_intensity": null, "raman_active": true, "kinetic_energy": "Ca 94%"}, {"frequency_cm-1": 227, "symmetry": "Ag", "relative_intensity": null, "raman_active": true, "kinetic_energy": "N 51%, Ca 39%"}, {"frequency_cm-1": 237, "symmetry": "B2u (∥ b)", "relative_intensity": 15, "raman_active": false, "kinetic_energy": "Ca 60%, N 29%"}, {"frequency_cm-1": 240, "symmetry": "B1g", "relative_intensity": null, "raman_active": true, "kinetic_energy": "Ca 51%, N 39%"}, {"frequency_cm-1": 241, "symmetry": "B3u (∥ a)", "relative_intensity": 0, "raman_active": false, "kinetic_energy": "N 44%, Ca 42%"}, {"frequency_cm-1": 243, "symmetry": "B2u (∥ b)", "relative_intensity": 3, "raman_active": false, "kinetic_energy": "N 51%, Ca 26%, Al 15%"}, {"frequency_cm-1": 243, "symmetry": "Ag", "relative_intensity": null, "raman_active": true, "kinetic_energy": "Ca 50%, N 36%"}, {"frequency_cm-1": 245, "symmetry": "B1u (∥ c)", "relative_intensity": 3, "raman_active": false, "kinetic_energy": "Ca 74%, N 19%"}, {"frequency_cm-1": 245, "symmetry": "B2g", "relative_intensity": null, "raman_active": true, "kinetic_energy": "Ca 57%, N 23%, Si 15%"}, {"frequency_cm-1": 252, "symmetry": "Ag", "relative_intensity": null, "raman_active": true, "kinetic_energy": "Ca 49%, N 31%, Al 19%"}, {"frequency_cm-1": 252, "symmetry": "Au", "relative_intensity": null, "raman_active": false, "kinetic_energy": "Ca 67%, N 18%"}, {"frequency_cm-1": 253, "symmetry": "B3u (∥ a)", "relative_intensity": 0, "raman_active": false, "kinetic_energy": "Ca 65%, N 28%"}, {"frequency_cm-1": 261, "symmetry": "B1u (∥ c)", "relative_intensity": 6, "raman_active": false, "kinetic_energy": "N 51%, Ca 45%"}, {"frequency_cm-1": 266, "symmetry": "B3g", "relative_intensity": null, "raman_active": true, "kinetic_energy": "Ca 46%, N 28%, Si 15%"}, {"frequency_cm-1": 267, "symmetry": "B2g", "relative_intensity": null, "raman_active": true, "kinetic_energy": "Ca 60%, N 30%"}, {"frequency_cm-1": 270, "symmetry": "B2u (∥ b)", "relative_intensity": 16, "raman_active": false, "kinetic_energy": "Ca 64%, N 31%"}, {"frequency_cm-1": 270, "symmetry": "B3u (∥ a)", "relative_intensity": 0, "raman_active": false, "kinetic_energy": "Ca 64%, N 27%"}, {"frequency_cm-1": 271, "symmetry": "Au", "relative_intensity": null, "raman_active": false, "kinetic_energy": "Ca 65%, N 33%"}, {"frequency_cm-1": 273, "symmetry": "B1u (∥ c)", "relative_intensity": 5, "raman_active": false, "kinetic_energy": "Ca 72%, N 19%"}, {"frequency_cm-1": 275, "symmetry": "B1g", "relative_intensity": null, "raman_active": true, "kinetic_energy": "Ca 49%, N 36%"}, {"frequency_cm-1": 276, "symmetry": "B3g", "relative_intensity": null, "raman_active": true, "kinetic_energy": "N 60%, Si 17%"}, {"frequency_cm-1": 276, "symmetry": "B2u (∥ b)", "relative_intensity": 22, "raman_active": false, "kinetic_energy": "Ca 59%, N 30%"}, {"frequency_cm-1": 279, "symmetry": "B1u (∥ c)", "relative_intensity": 0, "raman_active": false, "kinetic_energy": "Ca 52%, N 31%, Si 17%"}, {"frequency_cm-1": 280, "symmetry": "Ag", "relative_intensity": null, "raman_active": true, "kinetic_energy": "Ca 63%, N 30%"}, {"frequency_cm-1": 284, "symmetry": "B1g", "relative_intensity": null, "raman_active": true, "kinetic_energy": "Ca 68%, N 24%"}, {"frequency_cm-1": 286, "symmetry": "Au", "relative_intensity": null, "raman_active": false, "kinetic_energy": "Ca 48%, N 36%"}, {"frequency_cm-1": 292, "symmetry": "B2g", "relative_intensity": null, "raman_active": true, "kinetic_energy": "N 64%, Ca 20%"}, {"frequency_cm-1": 293, "symmetry": "B3u (∥ a)", "relative_intensity": 11, "raman_active": false, "kinetic_energy": "N 49%, Ca 47%"}, {"frequency_cm-1": 299, "symmetry": "B3g", "relative_intensity": null, "raman_active": true, "kinetic_energy": "N 44%, Ca 27%, Al 18%"}, {"frequency_cm-1": 302, "symmetry": "B1g", "relative_intensity": null, "raman_active": true, "kinetic_energy": "N 66%, Ca 19%"}, {"frequency_cm-1": 304, "symmetry": "B2g", "relative_intensity": null, "raman_active": true, "kinetic_energy": "N 73%, Ca 24%"}, {"frequency_cm-1": 304, "symmetry": "Ag", "relative_intensity": null, "raman_active": true, "kinetic_energy": "N 60%, Ca 30%"}, {"frequency_cm-1": 304, "symmetry": "B3g", "relative_intensity": null, "raman_active": true, "kinetic_energy": "Ca 34%, N 29%, Al 26%"}, {"frequency_cm-1": 306, "symmetry": "B1u (∥ c)", "relative_intensity": 0, "raman_active": false, "kinetic_energy": "N 37%, Al 30%, Si 22%"}, {"frequency_cm-1": 308, "symmetry": "B2u (∥ b)", "relative_intensity": 0, "raman_active": false, "kinetic_energy": "Si 47%, N 43%"}, {"frequency_cm-1": 308, "symmetry": "Au", "relative_intensity": null, "raman_active": false, "kinetic_energy": "N 50%, Ca 28%"}, {"frequency_cm-1": 314, "symmetry": "B3g", "relative_intensity": null, "raman_active": true, "kinetic_energy": "N 57%, Ca 37%"}, {"frequency_cm-1": 318, "symmetry": "Au", "relative_intensity": null, "raman_active": false, "kinetic_energy": "N 88%"}, {"frequency_cm-1": 321, "symmetry": "B2g", "relative_intensity": null, "raman_active": true, "kinetic_energy": "N 74%, Al 19%"}, {"frequency_cm-1": 325, "symmetry": "Au", "relative_intensity": null, "raman_active": false, "kinetic_energy": "N 56%, Al 22%"}, {"frequency_cm-1": 329, "symmetry": "B1u (∥ c)", "relative_intensity": 2, "raman_active": false, "kinetic_energy": "N 51%, Al 37%"}, {"frequency_cm-1": 330, "symmetry": "B1g", "relative_intensity": null, "raman_active": true, "kinetic_energy": "N 67%, Ca 16%"}, {"frequency_cm-1": 331, "symmetry": "B3u (∥ a)", "relative_intensity": 63, "raman_active": false, "kinetic_energy": "N 50%, Ca 34%"}, {"frequency_cm-1": 337, "symmetry": "B2g", "relative_intensity": null, "raman_active": true, "kinetic_energy": "N 59%, Ca 28%"}, {"frequency_cm-1": 343, "symmetry": "B3g", "relative_intensity": null, "raman_active": true, "kinetic_energy": "N 59%, Al 32%"}, {"frequency_cm-1": 343, "symmetry": "Ag", "relative_intensity": null, "raman_active": true, "kinetic_energy": "N 78%, Si 16%"}, {"frequency_cm-1": 343, "symmetry": "B1u (∥ c)", "relative_intensity": 0, "raman_active": false, "kinetic_energy": "N 54%, Si 22%, Al 18%"}, {"frequency_cm-1": 344, "symmetry": "B2u (∥ b)", "relative_intensity": 0, "raman_active": false, "kinetic_energy": "N 39%, Si 34%, Al 16%"}, {"frequency_cm-1": 346, "symmetry": "Au", "relative_intensity": null, "raman_active": false, "kinetic_energy": "N 53%, Ca 30%"}, {"frequency_cm-1": 349, "symmetry": "B3u (∥ a)", "relative_intensity": 0, "raman_active": false, "kinetic_energy": "N 55%, Ca 40%"}, {"frequency_cm-1": 354, "symmetry": "B2g", "relative_intensity": null, "raman_active": true, "kinetic_energy": "N 41%, Al 23%, Ca 21%"}, {"frequency_cm-1": 358, "symmetry": "B1g", "relative_intensity": null, "raman_active": true, "kinetic_energy": "N 50%, Ca 29%"}, {"frequency_cm-1": 374, "symmetry": "B1g", "relative_intensity": null, "raman_active": true, "kinetic_energy": "N 66%, Si 22%"}, {"frequency_cm-1": 385, "symmetry": "B3u (∥ a)", "relative_intensity": 15, "raman_active": false, "kinetic_energy": "N 73%"}, {"frequency_cm-1": 385, "symmetry": "Ag", "relative_intensity": null, "raman_active": true, "kinetic_energy": "N 46%, Al 27%, Si 18%"}, {"frequency_cm-1": 390, "symmetry": "B3g", "relative_intensity": null, "raman_active": true, "kinetic_energy": "N 70%, Al 22%"}, {"frequency_cm-1": 392, "symmetry": "B2u (∥ b)", "relative_intensity": 13, "raman_active": false, "kinetic_energy": "N 62%, Al 22%"}, {"frequency_cm-1": 393, "symmetry": "B1u (∥ c)", "relative_intensity": 0, "raman_active": false, "kinetic_energy": "N 61%, Al 29%"}, {"frequency_cm-1": 394, "symmetry": "Au", "relative_intensity": null, "raman_active": false, "kinetic_energy": "Al 59%, N 30%"}, {"frequency_cm-1": 396, "symmetry": "B1g", "relative_intensity": null, "raman_active": true, "kinetic_energy": "N 67%, Al 22%"}, {"frequency_cm-1": 403, "symmetry": "B3g", "relative_intensity": null, "raman_active": true, "kinetic_energy": "N 70%, Al 15%"}, {"frequency_cm-1": 407, "symmetry": "B2g", "relative_intensity": null, "raman_active": true, "kinetic_energy": "Al 55%, N 34%"}, {"frequency_cm-1": 412, "symmetry": "B2u (∥ b)", "relative_intensity": 0, "raman_active": false, "kinetic_energy": "N 68%, Al 16%"}, {"frequency_cm-1": 416, "symmetry": "Ag", "relative_intensity": null, "raman_active": true, "kinetic_energy": "N 46%, Al 30%, Si 21%"}, {"frequency_cm-1": 417, "symmetry": "B2g", "relative_intensity": null, "raman_active": true, "kinetic_energy": "N 67%, Al 19%"}, {"frequency_cm-1": 422, "symmetry": "B1g", "relative_intensity": null, "raman_active": true, "kinetic_energy": "N 68%"}, {"frequency_cm-1": 425, "symmetry": "Au", "relative_intensity": null, "raman_active": false, "kinetic_energy": "N 52%, Al 43%"}, {"frequency_cm-1": 434, "symmetry": "B1u (∥ c)", "relative_intensity": 23, "raman_active": false, "kinetic_energy": "N 72%"}, {"frequency_cm-1": 439, "symmetry": "B3u (∥ a)", "relative_intensity": 0, "raman_active": false, "kinetic_energy": "Al 49%, N 40%"}, {"frequency_cm-1": 440, "symmetry": "Au", "relative_intensity": null, "raman_active": false, "kinetic_energy": "N 59%, Al 20%"}, {"frequency_cm-1": 444, "symmetry": "B1u (∥ c)", "relative_intensity": 56, "raman_active": false, "kinetic_energy": "N 65%, Al 18%"}, {"frequency_cm-1": 444, "symmetry": "Ag", "relative_intensity": null, "raman_active": true, "kinetic_energy": "N 65%, Si 24%"}, {"frequency_cm-1": 447, "symmetry": "B2g", "relative_intensity": null, "raman_active": true, "kinetic_energy": "N 46%, Si 40%"}, {"frequency_cm-1": 447, "symmetry": "B2u (∥ b)", "relative_intensity": 0, "raman_active": false, "kinetic_energy": "N 52%, Al 43%"}, {"frequency_cm-1": 448, "symmetry": "B3u (∥ a)", "relative_intensity": 2, "raman_active": false, "kinetic_energy": "N 78%"}, {"frequency_cm-1": 451, "symmetry": "B3u (∥ a)", "relative_intensity": 0, "raman_active": false, "kinetic_energy": "N 64%, Al 16%, Si 16%"}, {"frequency_cm-1": 451, "symmetry": "B3g", "relative_intensity": null, "raman_active": true, "kinetic_energy": "N 56%, Si 35%"}, {"frequency_cm-1": 456, "symmetry": "B1g", "relative_intensity": null, "raman_active": true, "kinetic_energy": "N 47%, Si 42%"}, {"frequency_cm-1": 456, "symmetry": "Ag", "relative_intensity": null, "raman_active": true, "kinetic_energy": "N 47%, Al 30%, Si 20%"}, {"frequency_cm-1": 469, "symmetry": "B3g", "relative_intensity": null, "raman_active": true, "kinetic_energy": "Si 41%, N 41%"}, {"frequency_cm-1": 470, "symmetry": "B1u (∥ c)", "relative_intensity": 21, "raman_active": false, "kinetic_energy": "N 64%, Al 27%"}, {"frequency_cm-1": 480, "symmetry": "B2g", "relative_intensity": null, "raman_active": true, "kinetic_energy": "N 56%, Al 21%, Si 20%"}, {"frequency_cm-1": 491, "symmetry": "Ag", "relative_intensity": null, "raman_active": true, "kinetic_energy": "N 52%, Si 27%, Al 17%"}, {"frequency_cm-1": 494, "symmetry": "B2g", "relative_intensity": null, "raman_active": true, "kinetic_energy": "Si 42%, N 39%, Al 17%"}, {"frequency_cm-1": 506, "symmetry": "B2u (∥ b)", "relative_intensity": 0, "raman_active": false, "kinetic_energy": "N 77%, Al 19%"}, {"frequency_cm-1": 514, "symmetry": "Au", "relative_intensity": null, "raman_active": false, "kinetic_energy": "N 74%, Al 20%"}, {"frequency_cm-1": 524, "symmetry": "B2u (∥ b)", "relative_intensity": 21, "raman_active": false, "kinetic_energy": "Al 58%, N 37%"}, {"frequency_cm-1": 525, "symmetry": "Ag", "relative_intensity": null, "raman_active": true, "kinetic_energy": "Al 45%, N 37%, Si 16%"}, {"frequency_cm-1": 534, "symmetry": "B1g", "relative_intensity": null, "raman_active": true, "kinetic_energy": "Al 41%, N 38%, Si 17%"}, {"frequency_cm-1": 540, "symmetry": "B3u (∥ a)", "relative_intensity": 0, "raman_active": false, "kinetic_energy": "Al 94%"}, {"frequency_cm-1": 542, "symmetry": "B2g", "relative_intensity": null, "raman_active": true, "kinetic_energy": "N 59%, Al 24%, Si 15%"}, {"frequency_cm-1": 544, "symmetry": "B1g", "relative_intensity": null, "raman_active": true, "kinetic_energy": "Al 82%"}, {"frequency_cm-1": 558, "symmetry": "B2u (∥ b)", "relative_intensity": 9, "raman_active": false, "kinetic_energy": "N 84%"}, {"frequency_cm-1": 560, "symmetry": "B1g", "relative_intensity": null, "raman_active": true, "kinetic_energy": "N 55%, Si 37%"}, {"frequency_cm-1": 564, "symmetry": "Au", "relative_intensity": null, "raman_active": false, "kinetic_energy": "N 87%"}, {"frequency_cm-1": 565, "symmetry": "Ag", "relative_intensity": null, "raman_active": true, "kinetic_energy": "N 59%, Si 20%, Al 19%"}, {"frequency_cm-1": 566, "symmetry": "B3g", "relative_intensity": null, "raman_active": true, "kinetic_energy": "N 67%, Si 24%"}, {"frequency_cm-1": 574, "symmetry": "Au", "relative_intensity": null, "raman_active": false, "kinetic_energy": "Al 49%, N 31%, Si 17%"}, {"frequency_cm-1": 575, "symmetry": "B3g", "relative_intensity": null, "raman_active": true, "kinetic_energy": "N 44%, Si 30%, Al 24%"}, {"frequency_cm-1": 579, "symmetry": "B2g", "relative_intensity": null, "raman_active": true, "kinetic_energy": "N 50%, Al 31%, Si 18%"}, {"frequency_cm-1": 584, "symmetry": "B1u (∥ c)", "relative_intensity": 12, "raman_active": false, "kinetic_energy": "N 63%, Si 24%"}, {"frequency_cm-1": 584, "symmetry": "B3u (∥ a)", "relative_intensity": 27, "raman_active": false, "kinetic_energy": "N 78%"}, {"frequency_cm-1": 601, "symmetry": "Ag", "relative_intensity": null, "raman_active": true, "kinetic_energy": "N 44%, Si 37%, Al 18%"}, {"frequency_cm-1": 604, "symmetry": "B2u (∥ b)", "relative_intensity": 8, "raman_active": false, "kinetic_energy": "N 58%, Al 26%"}, {"frequency_cm-1": 605, "symmetry": "Au", "relative_intensity": null, "raman_active": false, "kinetic_energy": "N 56%, Al 28%"}, {"frequency_cm-1": 606, "symmetry": "B1g", "relative_intensity": null, "raman_active": true, "kinetic_energy": "N 46%, Si 30%, Al 23%"}, {"frequency_cm-1": 607, "symmetry": "B2g", "relative_intensity": null, "raman_active": true, "kinetic_energy": "N 38%, Si 30%, Al 30%"}, {"frequency_cm-1": 620, "symmetry": "B3g", "relative_intensity": null, "raman_active": true, "kinetic_energy": "N 59%, Si 21%, Al 19%"}, {"frequency_cm-1": 620, "symmetry": "B3u (∥ a)", "relative_intensity": 10, "raman_active": false, "kinetic_energy": "N 58%, Al 22%, Si 18%"}, {"frequency_cm-1": 645, "symmetry": "B2g", "relative_intensity": null, "raman_active": true, "kinetic_energy": "N 92%", "motion": "stretches Si–N"}, {"frequency_cm-1": 646, "symmetry": "B1g", "relative_intensity": null, "raman_active": true, "kinetic_energy": "N 92%", "motion": "stretches Si–N"}, {"frequency_cm-1": 655, "symmetry": "B1u (∥ c)", "relative_intensity": 1, "raman_active": false, "kinetic_energy": "N 67%, Al 27%"}, {"frequency_cm-1": 656, "symmetry": "Ag", "relative_intensity": null, "raman_active": true, "kinetic_energy": "N 95%", "motion": "stretches Si–N"}, {"frequency_cm-1": 673, "symmetry": "B3u (∥ a)", "relative_intensity": 38, "raman_active": false, "kinetic_energy": "N 62%, Si 36%", "motion": "stretches Si–N"}, {"frequency_cm-1": 675, "symmetry": "Au", "relative_intensity": null, "raman_active": false, "kinetic_energy": "N 66%, Si 33%", "motion": "stretches Si–N"}, {"frequency_cm-1": 696, "symmetry": "B3g", "relative_intensity": null, "raman_active": true, "kinetic_energy": "N 80%, Al 17%"}, {"frequency_cm-1": 714, "symmetry": "B1u (∥ c)", "relative_intensity": 64, "raman_active": false, "kinetic_energy": "N 64%, Si 31%", "motion": "stretches Si–N"}, {"frequency_cm-1": 745, "symmetry": "B2u (∥ b)", "relative_intensity": 14, "raman_active": false, "kinetic_energy": "N 70%, Si 28%", "motion": "stretches Si–N"}, {"frequency_cm-1": 783, "symmetry": "Au", "relative_intensity": null, "raman_active": false, "kinetic_energy": "N 64%, Si 35%", "motion": "stretches Si–N"}, {"frequency_cm-1": 784, "symmetry": "B3u (∥ a)", "relative_intensity": 65, "raman_active": false, "kinetic_energy": "N 58%, Si 41%", "motion": "stretches Si–N"}, {"frequency_cm-1": 801, "symmetry": "B1g", "relative_intensity": null, "raman_active": true, "kinetic_energy": "N 83%, Si 16%", "motion": "stretches Si–N"}, {"frequency_cm-1": 803, "symmetry": "B3g", "relative_intensity": null, "raman_active": true, "kinetic_energy": "N 92%", "motion": "stretches Si–N"}, {"frequency_cm-1": 803, "symmetry": "B2g", "relative_intensity": null, "raman_active": true, "kinetic_energy": "N 92%", "motion": "stretches Si–N"}, {"frequency_cm-1": 804, "symmetry": "Ag", "relative_intensity": null, "raman_active": true, "kinetic_energy": "N 92%", "motion": "stretches Si–N"}, {"frequency_cm-1": 819, "symmetry": "B2u (∥ b)", "relative_intensity": 7, "raman_active": false, "kinetic_energy": "N 80%, Si 18%", "motion": "stretches Si–N"}, {"frequency_cm-1": 820, "symmetry": "B1u (∥ c)", "relative_intensity": 15, "raman_active": false, "kinetic_energy": "N 66%, Si 32%", "motion": "stretches Si–N"}, {"frequency_cm-1": 827, "symmetry": "B3u (∥ a)", "relative_intensity": 0, "raman_active": false, "kinetic_energy": "N 90%", "motion": "stretches Si–N"}, {"frequency_cm-1": 829, "symmetry": "B1u (∥ c)", "relative_intensity": 52, "raman_active": false, "kinetic_energy": "N 91%", "motion": "stretches Si–N"}, {"frequency_cm-1": 850, "symmetry": "Ag", "relative_intensity": null, "raman_active": true, "kinetic_energy": "N 77%, Al 22%"}, {"frequency_cm-1": 850, "symmetry": "B2u (∥ b)", "relative_intensity": 100, "raman_active": false, "kinetic_energy": "N 77%, Al 22%"}, {"frequency_cm-1": 850, "symmetry": "B3g", "relative_intensity": null, "raman_active": true, "kinetic_energy": "N 78%, Al 22%"}, {"frequency_cm-1": 850, "symmetry": "B1u (∥ c)", "relative_intensity": 0, "raman_active": false, "kinetic_energy": "N 78%, Al 22%"}, {"frequency_cm-1": 852, "symmetry": "B1g", "relative_intensity": null, "raman_active": true, "kinetic_energy": "N 84%", "motion": "stretches Si–N"}, {"frequency_cm-1": 864, "symmetry": "Au", "relative_intensity": null, "raman_active": false, "kinetic_energy": "N 90%", "motion": "stretches Si–N"}, {"frequency_cm-1": 869, "symmetry": "Au", "relative_intensity": null, "raman_active": false, "kinetic_energy": "N 70%, Si 26%", "motion": "stretches Si–N"}, {"frequency_cm-1": 869, "symmetry": "B3u (∥ a)", "relative_intensity": 1, "raman_active": false, "kinetic_energy": "N 81%, Si 16%", "motion": "stretches Si–N"}, {"frequency_cm-1": 872, "symmetry": "B3u (∥ a)", "relative_intensity": 30, "raman_active": false, "kinetic_energy": "N 80%, Si 17%", "motion": "stretches Si–N"}, {"frequency_cm-1": 873, "symmetry": "B1g", "relative_intensity": null, "raman_active": true, "kinetic_energy": "N 91%"}, {"frequency_cm-1": 878, "symmetry": "B2g", "relative_intensity": null, "raman_active": true, "kinetic_energy": "N 81%", "motion": "stretches Si–N"}, {"frequency_cm-1": 878, "symmetry": "B3g", "relative_intensity": null, "raman_active": true, "kinetic_energy": "N 68%, Si 29%", "motion": "stretches Si–N"}, {"frequency_cm-1": 891, "symmetry": "B1u (∥ c)", "relative_intensity": 2, "raman_active": false, "kinetic_energy": "N 62%, Si 37%", "motion": "stretches Si–N"}, {"frequency_cm-1": 895, "symmetry": "B2u (∥ b)", "relative_intensity": 89, "raman_active": false, "kinetic_energy": "N 62%, Si 37%", "motion": "stretches Si–N"}, {"frequency_cm-1": 899, "symmetry": "Ag", "relative_intensity": null, "raman_active": true, "kinetic_energy": "N 64%, Si 36%", "motion": "stretches Si–N"}, {"frequency_cm-1": 911, "symmetry": "B3g", "relative_intensity": null, "raman_active": true, "kinetic_energy": "N 72%, Si 26%", "motion": "stretches Si–N"}, {"frequency_cm-1": 912, "symmetry": "B1g", "relative_intensity": null, "raman_active": true, "kinetic_energy": "N 66%, Si 33%", "motion": "stretches Si–N"}, {"frequency_cm-1": 915, "symmetry": "B2g", "relative_intensity": null, "raman_active": true, "kinetic_energy": "N 68%, Si 31%", "motion": "stretches Si–N"}, {"frequency_cm-1": 937, "symmetry": "B2u (∥ b)", "relative_intensity": 6, "raman_active": false, "kinetic_energy": "N 80%, Si 19%", "motion": "stretches Si–N"}, {"frequency_cm-1": 938, "symmetry": "Ag", "relative_intensity": null, "raman_active": true, "kinetic_energy": "N 81%, Si 18%", "motion": "stretches Si–N"}, {"frequency_cm-1": 948, "symmetry": "B2g", "relative_intensity": null, "raman_active": true, "kinetic_energy": "N 84%", "motion": "stretches Si–N"}, {"frequency_cm-1": 948, "symmetry": "Au", "relative_intensity": null, "raman_active": false, "kinetic_energy": "N 83%", "motion": "stretches Si–N"}]}, "ground_state": {"method": "r²SCAN", "program": "dft", "energy_above_hull_meV_per_atom": 0, "magnetic_order": "none"}, "notes_on_the_results": {"notes": ["The second strongest line, at 895 cm⁻¹, is 89% as strong as the strongest, so a small error could make them change places.", "The Born charges, as means over directions and each element's atoms, are 2.37 for Ca, 2.45 for Al, 2.73 for Si and −2.77 for N. A line's dipole needn't follow from the mean Born charges, since their principal values run from 1.98 to 3.34 for Si and from −3.54 to −2.10 for N."]}, "run_times": {"this_property": ["r²SCAN DFPT Γ-point phonons, permittivity and Born charges with their ground state (68 atoms, 12 k-points, further k-points of its own for the field's response): 4.5 min on 16 vCPUs (Intel Xeon)."]}}